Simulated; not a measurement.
{"formula": "Ti6FeRu", "space_group": "I4/mmm", "property": "a calculation that gave no result", "of": {"calculation": "the spins' linear response", "settings": {"transition": "Néel", "functional": "r2SCAN"}}, "method": {"name": "the spins' linear response, for the crystal as relaxed in r²SCAN", "program": "dft"}, "notes": ["The remaining notes are on the crystal's structure and ground state.", "r²SCAN puts the magnetic metals Cr, Fe and Co too low in energy beside many of their compounds, so one that has been made can seem unstable, most of all where that element is among its competing phases.", "r²SCAN can give a metal moments that are too large, or that the real one lacks, and can choose the wrong order."], "structure": {"cell": {"a": 4.279, "c": 13.492}, "sites": [["Ti", "4e", 0, 0, 0.2482], ["Ti", "8g", 0, 0.5, 0.1106], ["Fe", "2a", 0, 0, 0], ["Ru", "2b", 0, 0, 0.5]], "relaxed_in": "r²SCAN", "starting_structure": "a calculated one from the Alexandria database"}, "ground_state": {"method": "r²SCAN", "program": "dft", "energy_above_hull_meV_per_atom": 63, "magnetic_order": "antiferromagnetic"}, "notes_on_the_results": {"notes": ["The calculation in r²SCAN gave no ordering temperature. The response couldn't be completed, as happens where a moment dies on the finer mesh or the state is unstable, so there are no values."]}, "run_times": {"this_calculation": ["r²SCAN single point (16 atoms, 80 k-points, spin-polarised, light settings): 10 s on 16 vCPUs (AMD EPYC).", "r²SCAN single point with exchange couplings, stopped by an error (16 atoms, 400 k-points, spin-polarised): 11 min on 16 vCPUs (AMD EPYC).", "Together these used 2.9 vCPU-hours."]}}